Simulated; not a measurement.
{"formula": "KCoVCl6", "space_group": "C2", "property": "band gap", "method": {"name": "HSE06, without phonons or spin–orbit coupling", "program": "dft", "known_error": "In our tests on 44 magnetic insulators of 3d metals, HSE06 missed the measured gap, mostly an edge of absorption, by 0.7 eV on average, and was usually too wide."}, "notes": ["The least direct gap is taken within one spin.", "Excitations within a partly filled d shell can absorb light far below this gap.", "Coordinates of k are in the reciprocal axes of the conventional cell.", "The remaining notes are on the crystal's structure and ground state.", "r²SCAN+U+rVV10 can choose the wrong magnetic order, or give one to a crystal that really has none.", "With a U, an order of the d orbitals can distort a crystal far more than it really does."], "caution": "The crystal's structure or ground state is in some doubt; see the notes after the results.", "structure": {"cell": {"a": 6.27, "b": 10.855, "c": 6.785, "beta": 90.62}, "sites": [["K", "2a", 0, 0, 0], ["Co", "2b", 0, 0.6673, 0.5], ["V", "2b", 0, 0.3324, 0.5], ["Cl", "4c", 0.1222, 0.4975, 0.7073], ["Cl", "4c", 0.1803, 0.1879, 0.7044], ["Cl", "4c", 0.1878, 0.8183, 0.7019]], "relaxed_in": "r²SCAN+U+rVV10 (U = 2.3 eV on Co and 1 eV on V)", "starting_structure": "a calculated one from the Alexandria database"}, "values": {"band_gap_eV": 2.95, "gap_type": "indirect", "valence_top_at": "zone-boundary point k = (0.5, 0.5, −0.5)", "conduction_bottom_at": "zone-boundary point k = (0, 1, 0)", "least_direct_gap_eV": 3.02, "least_direct_gap_at": "zone-boundary point k = (0, 1, 0)", "sizes_of_the_largest_moments_within_atomic_spheres_μB": {"Co": 2.68, "V": 1.75}}, "ground_state": {"method": "r²SCAN+U+rVV10", "program": "dft", "energy_above_hull_meV_per_atom": 15, "band_gap_eV": 1.46, "magnetic_order": "ferrimagnetic", "kind_of_order_is_decided_in_this_method": false}, "notes_on_the_results": {"notes": ["Both edges belong to the minority spin.", "The remaining notes are on the crystal's structure and ground state.", "The crystal's relaxation began in space group P312 with 9 atoms in the primitive cell, and didn't keep that symmetry.", "The magnetic order is undecided, since the lowest states are too close to rank with confidence.", "The gap depends on the order: in r²SCAN+U+rVV10 and on the same k-points, another state, with opposed spins and no net moment, has a gap that is 0.06 eV wider."]}, "run_times": {"this_property": ["HSE06 single point with band energies (9 atoms, 32 k-points, bands at 3 k-points, spin-polarised): 64 s on 16 vCPUs (Intel Xeon)."]}}